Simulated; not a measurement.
{"formula": "Sr2Cu2S3", "space_group": "C2/m", "property": "Seebeck coefficient against doping and temperature", "of": {"carriers": "holes"}, "method": {"name": "Boltzmann equation at a constant relaxation time, on r²SCAN's bands with spin–orbit coupling", "program": "The DFT code and BoltzTraP2 26.3.1", "known_error": "In our only tests with gaps over 1 eV in r²SCAN, on three oxides and TiCoSb, whose gaps reach 2.2 eV, it fell short of all 14 measured coefficients, typically by a third."}, "notes": ["BoltzTraP2 interpolated the bands from 461 k-points that symmetry leaves distinct, and misses further points near the edges by about 1 meV.", "Each mass is that of one parabolic band with as many holes and the same conductivity or Seebeck coefficient. Those are of the holes alone, and count the undoped crystal's own among them.", "While one sign of carrier conducts, the coefficient depends on how the relaxation time changes with energy, and not on its length. The second set of values has scattering in proportion to the density of states, which in doped crystals missed measurements by more, nearly always falling short, and sometimes had the wrong sign.", "Doping only moves the Fermi level in the static crystal's bands, which is crude at 10²¹ per cm³. Phonon drag and polarons are left out, and whether the crystal can be so doped or so heated isn't calculated.", "The remaining notes are on the crystal's structure and ground state.", "r²SCAN puts Cu's and Ag's filled d levels too high, so such a compound's gap is typically 0.6 to 1.1 eV too narrow, and can close."], "caution": "Some of these results are doubtful; see the notes after them.", "structure": {"cell": {"a": 13.394, "b": 4.05, "c": 6.019, "beta": 105.86}, "sites": [["Sr", "4i", 0.3439, 0, 0.7997], ["Cu", "4i", 0.0948, 0, 0.7292], ["S", "2a", 0, 0, 0], ["S", "4i", 0.3328, 0, 0.3038]], "relaxed_in": "r²SCAN", "starting_structure": "a calculated one from the Alexandria database"}, "values": {"net_doping_per_cm3": [1e+18, 1e+19, 1e+20, 1e+21], "seebeck_coefficient_microvolt_per_K": {"300 K": [601, 405, 221, 89], "600 K": [712, 514, 320, 143], "900 K": [403, 558, 367, 177]}, "seebeck_coefficient_with_scattering_by_density_of_states_microvolt_per_K": {"300 K": [489, 296, 136, 48], "600 K": [626, 430, 242, 100], "900 K": [-192, 475, 308, 141]}, "seebeck_coefficient_by_axis_microvolt_per_K": {"best conducting": {"300 K": [614, 417, 232, 100], "600 K": [728, 530, 335, 157], "900 K": [590, 578, 383, 191]}, "second": {"300 K": [586, 389, 205, 61], "600 K": [677, 479, 283, 100], "900 K": [465, 514, 319, 124]}, "third": {"300 K": [541, 346, 187, 129], "600 K": [715, 522, 332, 156], "900 K": [-557, 468, 369, 172]}}, "conductivity_over_relaxation_time_1e18_per_ohm_m_s": {"300 K": [0.023, 0.23, 2.1, 18], "600 K": [0.019, 0.19, 1.9, 17], "900 K": [0.025, 0.17, 1.7, 16]}, "conductivity_over_relaxation_time_by_axis_1e18_per_ohm_m_s": {"best conducting": {"300 K": [0.04, 0.4, 3.9, 38], "600 K": [0.038, 0.38, 3.8, 38], "900 K": [0.046, 0.37, 3.7, 37]}, "second": {"300 K": [0.026, 0.25, 2.3, 16], "600 K": [0.018, 0.18, 1.7, 13], "900 K": [0.017, 0.13, 1.3, 10]}, "third": {"300 K": [0.0021, 0.02, 0.15, 1.5], "600 K": [0.0015, 0.015, 0.15, 1.5], "900 K": [0.01, 0.015, 0.14, 1.3]}}, "undoped_seebeck_coefficient_microvolt_per_K": {"600 K": -454, "900 K": -323}, "undoped_seebeck_coefficient_with_scattering_by_density_of_states_microvolt_per_K": {"600 K": -814, "900 K": -576}, "undoped_seebeck_coefficient_by_axis_microvolt_per_K": {"best conducting": {"600 K": -110, "900 K": -39}, "second": {"600 K": -965, "900 K": -683}, "third": {"600 K": -143, "900 K": -172}}, "undoped_conductivity_over_relaxation_time_1e18_per_ohm_m_s": {"600 K": 0.00046, "900 K": 0.024}, "undoped_conductivity_over_relaxation_time_by_axis_1e18_per_ohm_m_s": {"best conducting": {"600 K": 0.00057, "900 K": 0.03}, "second": {"600 K": 0.00055, "900 K": 0.029}, "third": {"600 K": 0.00027, "900 K": 0.012}}, "undoped_carriers_of_each_sign_per_cm3": {"600 K": 6100000000000000.0, "900 K": 3.4e+17}, "fermi_level_below_the_valence_band_top_eV": {"300 K": [-0.11, -0.05, 0.02, 0.14], "600 K": [-0.29, -0.17, -0.04, 0.11], "900 K": [-0.48, -0.31, -0.13, 0.08]}, "conductivity_mass_in_electron_masses": {"300 K": [1.2, 1.2, 1.3, 1.5], "600 K": [1.5, 1.5, 1.5, 1.6], "900 K": [1.6, 1.6, 1.6, 1.8]}, "seebeck_mass_in_electron_masses": {"300 K": [2.3, 2.3, 2.5, 3.2], "600 K": [2.7, 2.7, 2.8, 2.8], "900 K": [2.7, 2.7, 2.7, 2.6]}, "highest_power_factor_over_relaxation_time_1e10_W_per_m_K2_s": {"300 K": 15, "600 K": 35, "900 K": 50}, "doping_at_that_power_factor_per_cm3": {"300 K": 8e+20, "600 K": 9e+20, "900 K": 1e+21}, "seebeck_coefficient_at_that_power_factor_microvolt_per_K": {"300 K": 98, "600 K": 154, "900 K": 177}, "with_a_coefficient_of_at_least_100_microvolt_per_K": {"highest_power_factor_over_relaxation_time_1e10_W_per_m_K2_s": {"300 K": 15}, "doping_at_that_power_factor_per_cm3": {"300 K": 8e+20}, "seebeck_coefficient_at_that_power_factor_microvolt_per_K": {"300 K": 100}}, "gap_of_these_bands_eV": 1.02}, "ground_state": {"method": "r²SCAN", "program": "dft", "energy_above_hull_meV_per_atom": 64, "magnetic_order": "none"}, "notes_on_the_results": {"notes": ["The undoped crystal's own electrons and holes change the coefficient by 10 μV/K or more up to 10¹⁸ per cm³ at 900 K, and the second set's often at heavier doping and lower temperature too. Those values hang on the gap, and on giving electrons and holes the same relaxation time. r²SCAN usually makes a gap too narrow. HSE06 gives these bands a gap of 1.84 eV.", "The bands have a gap of 1.02 eV, against a gap of 1.04 eV without spin–orbit coupling.", "Within 0.3 eV of their top, the valence bands have maxima at Γ (one valley), at Γ (one valley, 0.10 eV lower) and at the zone-boundary point k = (1, 0, −0.5) (one valley, 0.12 eV lower). Here k is in the reciprocal axes of the conventional cell. Valleys with a barrier of under 15 meV between them count as one.", "The undoped values hang on the gap, and the coefficient above all on the assumption that electrons and holes have the same relaxation time. At 600 K they hold only for a perfect crystal, since a real one's defects can outnumber so few carriers. At 600 K the coefficient can be tens of μV/K off, since the sums count no state over 18 kT from the Fermi level. At 300 K the gap is too wide for the sums to give them.", "The values without an axis are for grains of all orientations side by side. In so low a symmetry the axes are the conductivity's principal ones, which are found anew at each doping and temperature. It can conduct under 5% as well along the third as it does at best, so the coefficient there is of little use, and a few carriers of the other sign can set it.", "The highest power factor is sought among the dopings of 10¹⁷ to 10²¹ per cm³ that give the coefficient the carriers' own sign, and leave the Fermi level within 0.5 eV of the gap. At 900 K it is still rising at one of those limits. At 300 K its coefficient is under 100 μV/K in size, so the carriers' own conduction of heat would leave a poor thermoelectric."]}, "run_times": {"this_property": ["r²SCAN+SOC single point with band energies, 3 runs (7 atoms, 72 k-points): from 28 s (bands at 72 k-points) to 44 s (bands at 215 k-points) on 16 vCPUs (Intel Xeon), summing to 1.7 min.", "BoltzTraP2, band interpolation and Boltzmann transport (7 atoms, 7 bands, 461 irreducible k-points): 7 s on 4 vCPUs (AMD EPYC).", "BoltzTraP2, band interpolation and search for valleys (7 atoms, 7 bands, 461 irreducible k-points): 5 s on 4 vCPUs (AMD EPYC).", "Together these used 28 vCPU-minutes."]}}